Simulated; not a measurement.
{"material": "amorphous Ge₃₂S₃₇Se₃₁", "family": "selector and phase-change alloys", "design": {"base": "Ge", "second": "Se", "second_percent": 31, "third": "S", "third_percent": 37, "fourth": null, "fourth_percent": 0}, "nominal_atomic_percent": {"Ge": 32.0, "S": 37.0, "Se": 31.0}, "method": "One cell of this glass, which learned potentials quenched from the melt and DFT then relaxed. One cell's values scatter about the glass's. The melts were cooled under a load, which was chosen to bring six trial glasses near their measured densities. So fast a quench leaves more disorder than a real glass has, and the composition may really crystallise or unmix. VASP then calculated the cells in r²SCAN+rVV10 at one k-point, without spin. A cell counts as relaxed if no force is over 0.15 eV/Å. A learned potential proposes how the ions follow a strain or a field, and directions in which it slides are pinned. That can leave one cell's modulus a fifth too high. The moduli are Voigt's averages, an upper bound. Neighbours are counted within 0.4 Å of the sum of their covalent radii but not across four-membered rings, and their means are over the atoms. The mean bond length averages each kind of bond's median. The formation energy is from the elements' crystals and molecules, whose runs had their own cutoff and k-meshes, with no correction. The electrons' responses are plain r²SCAN's. The spectrum is of independent electrons on a finer mesh, with the empty bands raised by HSE06's shift. Tauc's line is fitted where α is 100,000 to 400,000 per cm. The index is at 1550 nm, from that spectrum alone. The index leaves out the defects' absorption, below the Tauc gap or under 0.25 eV in r²SCAN. A nearly gapless cell's index can be a fifth from the others'.", "check_against_measurements": {"summary": "Against measurements on chalcogenide films and glasses, this method's mean error, and its root-mean-square error in a change, were: density 3% low and 4% (32 cases, and 1 with no value); Young's modulus 14% low and 20% (32 cases); index 7% high and 11% (18 cases); dielectric constant κ 4% high and 24% (8 cases, and 2 with no value); Tauc gap 22% low and 29% (27 cases). Over amorphous materials of all sorts, they were 1% high and 2% for 50 bond lengths, and 1% high and 13% for 53 coordination numbers. Between like materials the Tauc gap did no better than predicting no change. There were too few cases to judge dielectric constant κ. No formation energy or thermal conductivity was compared.", "properties": {"density": {"bar": "met", "least_change_taken_as_resolved": "10%"}, "Young's modulus": {"bar": "missed, with an error in a change of 20%, against a bar of 13% and 44% for predicting no change", "least_change_taken_as_resolved": "22%"}, "refractive index": {"bar": "missed, with an error in a change of 11%, against a bar of 3.5% and 22% for predicting no change", "least_change_taken_as_resolved": "13%"}, "mean bond length": {"bar": "missed, with an error in a change of 2.7% among films, against a bar of 2% and 22% for predicting no change", "least_change_taken_as_resolved": "4%"}, "mean coordination number": {"bar": "missed, with an error in a change of 13% (15% among films), against a bar of 10% and 69% for predicting no change", "least_change_taken_as_resolved": "17%"}}, "failed": {"Tauc gap, between like materials": "an error in a change of 29%, against a bar of 9% and 24% for predicting no change"}}, "atoms_in_the_cell": {"Ge": 32, "S": 37, "Se": 31}, "density_g_per_cm3": 3.397, "youngs_modulus_gpa": 14.197, "mean_coordination": 2.64, "mean_bond_length_angstrom": 2.298, "formation_energy_ev_per_atom": -0.253, "static_dielectric_constant": 6.511, "refractive_index": 2.202, "tauc_gap_ev": 1.712, "bulk_modulus_gpa": 10.758, "shear_modulus_gpa": 5.545, "electronic_dielectric_constant": 4.867, "hse06_gap_between_levels_at_gamma_ev": 2.415, "failures": [], "structure_from_the_learned_potential": {"cubic_cell_side_angstrom": 14.198, "positions_angstrom": {"Ge": [[6.286, 3.066, 4.021], [0.732, 6.044, 3.867], [7.232, 4.348, 9.097], [5.859, 12.707, 8.104], [10.839, 10.227, 9.878], [1.748, 2.564, 10.304], [2.974, 8.201, 1.502], [8.792, 10.638, 12.593], [3.321, 7.365, 12.776], [4.381, 0.02, 4.098], [2.206, 8.335, 9.662], [10.625, 3.137, 8.879], [4.48, 11.274, 3.422], [8.929, 5.591, 3.758], [8.865, 5.084, 11.325], [14.004, 1.85, 13.132], [3.379, 0.055, 10.004], [10.252, 11.382, 1.366], [12.023, 5.238, 5.981], [8.401, 5.625, 0.786], [6.118, 12.421, 11.567], [0.329, 4.091, 1.752], [6.631, 10.499, 6.133], [14.122, 13.104, 13.279], [10.013, 9.957, 7.198], [3.656, 2.69, 1.778], [8.569, 13.736, 13.748], [14.09, 10.427, 10.634], [3.722, 5.392, 9.257], [6.916, 2.443, 0.667], [12.125, 1.301, 6.108], [11.753, 12.064, 4.669]], "S": [[9.682, 13.52, 1.455], [10.777, 14.061, 5.004], [6.543, 4.57, 0.222], [8.593, 10.136, 0.551], [7.532, 4.537, 5.161], [8.382, 9.108, 5.965], [6.442, 13.07, 13.687], [12.469, 11.742, 9.966], [3.985, 13.901, 7.894], [3.431, 9.076, 11.375], [9.278, 11.362, 8.767], [5.311, 4.397, 8.012], [10.409, 10.74, 3.473], [1.198, 0.49, 9.672], [4.765, 7.538, 0.278], [11.058, 8.485, 8.526], [10.402, 9.313, 11.845], [13.557, 6.096, 2.113], [3.556, 7.361, 8.201], [11.944, 10.648, 6.355], [7.087, 12.689, 6.215], [4.65, 4.204, 3.075], [0.12, 13.215, 6.265], [0.118, 1.013, 5.806], [7.027, 3.82, 11.24], [1.49, 0.471, 13.596], [1.264, 10.179, 8.879], [8.469, 6.182, 9.406], [0.92, 11.314, 12.402], [5.658, 9.606, 4.303], [4.903, 1.627, 0.252], [0.257, 3.48, 11.687], [1.062, 3.83, 3.846], [13.505, 12.335, 1.09], [9.637, 12.657, 12.145], [7.545, 1.798, 2.704], [5.752, 13.01, 2.791]], "Se": [[11.54, 3.23, 4.83], [13.383, 8.276, 11.424], [9.941, 4.331, 2.019], [12.474, 0.261, 12.251], [2.266, 4.017, 0.385], [9.263, 6.655, 13.045], [12.238, 10.748, 0.21], [0.451, 6.791, 10.107], [7.063, 13.777, 9.872], [7.854, 7.24, 2.431], [2.549, 0.923, 2.894], [3.765, 12.363, 11.373], [12.875, 2.665, 0.856], [1.34, 7.61, 14.084], [14.106, 12.259, 4.278], [3.947, 2.105, 11.048], [10.779, 3.65, 11.197], [2.743, 7.345, 3.723], [5.365, 1.582, 5.629], [10.536, 6.806, 5.003], [5.374, 10.382, 8.146], [1.784, 4.185, 8.55], [14.032, 6.59, 5.962], [8.499, 2.684, 7.97], [11.789, 1.119, 8.47], [8.648, 1.845, 13.377], [3.313, 12.379, 5.159], [6.791, 10.142, 11.493], [11.929, 5.031, 8.309], [4.057, 5.374, 11.637], [3.08, 10.596, 1.622]]}}, "structure_relaxed_by_dft": {"cubic_cell_side_angstrom": 14.281, "positions_angstrom": {"Ge": [[6.343, 3.062, 4.026], [0.715, 6.066, 3.883], [7.265, 4.403, 9.142], [5.885, 12.782, 8.163], [10.889, 10.283, 9.924], [1.809, 2.599, 10.422], [2.981, 8.224, 1.522], [8.843, 10.72, 12.648], [3.36, 7.418, 12.865], [4.427, 0.032, 4.115], [2.197, 8.391, 9.782], [10.647, 3.164, 8.901], [4.492, 11.347, 3.447], [8.986, 5.594, 3.774], [8.921, 5.097, 11.381], [14.133, 1.829, 13.243], [3.437, 0.081, 10.05], [10.329, 11.479, 1.338], [12.08, 5.231, 6.002], [8.465, 5.621, 0.789], [6.156, 12.505, 11.622], [0.356, 4.082, 1.777], [6.654, 10.573, 6.186], [14.235, 13.164, 13.366], [10.042, 10.028, 7.23], [3.694, 2.704, 1.799], [8.615, 13.818, 13.803], [14.142, 10.504, 10.705], [3.753, 5.461, 9.37], [6.945, 2.445, 0.657], [12.168, 1.301, 6.14], [11.824, 12.147, 4.68]], "S": [[9.744, 13.623, 1.427], [10.838, 14.15, 4.993], [6.596, 4.58, 0.201], [8.653, 10.233, 0.538], [7.576, 4.55, 5.175], [8.416, 9.193, 5.975], [6.483, 13.152, 13.747], [12.515, 11.822, 10.027], [4.002, 13.971, 7.931], [3.456, 9.145, 11.468], [9.306, 11.417, 8.826], [5.329, 4.494, 8.073], [10.52, 10.808, 3.444], [1.249, 0.532, 9.756], [4.79, 7.566, 0.306], [11.107, 8.547, 8.554], [10.441, 9.371, 11.896], [13.657, 6.093, 2.097], [3.52, 7.411, 8.286], [11.975, 10.714, 6.373], [7.131, 12.759, 6.28], [4.714, 4.223, 3.077], [0.103, 13.283, 6.297], [0.087, 1.001, 5.872], [7.064, 3.843, 11.286], [1.539, 0.442, 13.697], [1.241, 10.225, 8.962], [8.532, 6.225, 9.469], [0.943, 11.39, 12.445], [5.674, 9.685, 4.345], [4.922, 1.633, 0.256], [0.308, 3.488, 11.823], [1.081, 3.852, 3.885], [13.604, 12.361, 1.086], [9.683, 12.746, 12.182], [7.587, 1.789, 2.692], [5.765, 13.082, 2.791]], "Se": [[11.614, 3.225, 4.835], [13.389, 8.38, 11.509], [9.996, 4.327, 2.036], [12.591, 0.247, 12.349], [2.294, 4.007, 0.402], [9.328, 6.644, 13.126], [12.298, 10.829, 0.161], [0.449, 6.86, 10.277], [7.073, 13.888, 9.928], [7.926, 7.249, 2.429], [2.587, 0.956, 2.947], [3.808, 12.456, 11.412], [13.001, 2.628, 0.891], [1.368, 7.642, 14.157], [14.175, 12.328, 4.297], [4.038, 2.125, 11.076], [10.825, 3.64, 11.235], [2.687, 7.43, 3.761], [5.449, 1.57, 5.646], [10.593, 6.805, 5.02], [5.406, 10.452, 8.21], [1.78, 4.277, 8.72], [14.087, 6.586, 5.986], [8.508, 2.717, 8.007], [11.761, 1.115, 8.494], [8.655, 1.845, 13.423], [3.314, 12.486, 5.162], [6.824, 10.218, 11.565], [11.986, 5.03, 8.339], [4.192, 5.47, 11.733], [3.121, 10.627, 1.631]]}}, "run_times": ["melt and quench on a learned NEP in LAMMPS, and an anneal on PET-MAD-S 1.6, 6 runs (100 atoms): 721 to 1,568 s each on 4 vCPUs (AMD EPYC, Intel Xeon).", "r²SCAN+rVV10 relaxation in VASP, 6 runs (100 atoms): 232 to 3,682 s each on 16 vCPUs (AMD EPYC, Intel Xeon).", "r²SCAN response to a field in VASP, 4 runs (100 atoms): 1,470 to 2,610 s each on 16 vCPUs (AMD EPYC).", "r²SCAN+rVV10 force constants in VASP, 4 runs (100 atoms): 786 to 1,224 s each on 16 vCPUs (AMD EPYC).", "r²SCAN+rVV10 elastic constants in VASP, 6 runs (100 atoms): 800 to 1,277 s each on 16 vCPUs (AMD EPYC, Intel Xeon).", "HSE06 levels in VASP, 4 runs (100 atoms): 157 to 218 s each on 16 vCPUs (AMD EPYC, Intel Xeon).", "r²SCAN optical spectrum in VASP, 4 runs (100 atoms): 610 to 908 s each on 16 vCPUs (AMD EPYC, Intel Xeon)."]}